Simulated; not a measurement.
{"material": "amorphous Ta₈₀Bi₂₀ oxide", "nominal_atomic_percent": {"Bi": 6.06, "O": 69.7, "Ta": 24.24}, "how_its_cells_were_made": "The learned potential PET-MAD-S 1.6 cooled 6 melts of about 99 atoms (starting temperature 4000 to 4400 K) at 87 to 96 K/ps, with its pressure corrected to DFT's, to 45% of their starting temperature, and then to 300 K in a few ps. VASP, in r²SCAN+rVV10 without spin, then relaxed each glass's atoms and volume at 0 K. Springs kept the hot anions from pairing. So fast a quench leaves more disorder than a real glass has, and the composition may really crystallise or unmix.", "cell": "Number 6 of 6. One cell's values scatter about the glass's.", "atoms_in_the_cell": {"Bi": 6, "O": 69, "Ta": 24}, "structure": {"method": "A learned potential's quench, last relaxed in r²SCAN+rVV10 by our DFT code.", "cubic_cell_side_angstrom": 11.336, "positions_angstrom": {"Bi": [[10.96, 6.01, 6.73], [7.74, 0.96, 3.95], [3.52, 4.67, 5.84], [7.81, 11.31, 11.06], [4.72, 11.04, 1.96], [7.27, 10.59, 7.25]], "O": [[5.29, 9.49, 3.28], [7.16, 1.21, 1.4], [10.62, 0.63, 10.68], [2.46, 7.5, 2.47], [7.1, 3.0, 3.41], [9.76, 3.13, 7.77], [7.31, 8.43, 10.29], [5.4, 5.51, 6.55], [8.6, 0.92, 7.99], [9.53, 8.92, 8.49], [1.61, 6.62, 6.2], [3.41, 5.46, 0.81], [7.74, 8.01, 1.56], [8.77, 10.35, 5.76], [10.21, 6.24, 9.23], [0.54, 2.67, 9.25], [6.37, 10.14, 0.78], [6.68, 3.03, 8.19], [11.09, 0.2, 8.12], [4.52, 2.81, 1.65], [9.56, 3.75, 2.65], [9.9, 7.55, 5.68], [1.75, 5.36, 9.69], [3.52, 1.99, 9.72], [4.57, 2.89, 5.37], [2.24, 1.89, 2.83], [4.2, 9.0, 0.89], [3.51, 4.65, 3.29], [2.06, 9.69, 8.31], [0.34, 9.17, 6.53], [5.55, 0.8, 3.8], [4.17, 4.46, 9.63], [2.07, 3.19, 0.12], [5.1, 7.13, 10.57], [10.42, 4.88, 4.93], [4.79, 1.24, 7.51], [0.72, 7.59, 8.45], [6.32, 2.92, 10.85], [0.25, 0.36, 2.13], [7.91, 6.88, 7.61], [0.45, 6.02, 0.45], [7.98, 4.45, 6.31], [5.55, 6.81, 1.78], [2.95, 0.51, 5.05], [0.2, 10.79, 4.6], [5.44, 10.44, 5.92], [7.31, 4.48, 1.14], [4.51, 6.97, 4.32], [6.06, 0.42, 9.74], [9.46, 10.13, 0.94], [2.21, 7.69, 10.87], [3.38, 8.79, 5.91], [3.5, 7.05, 8.4], [9.75, 7.62, 11.13], [7.71, 5.64, 9.87], [6.6, 8.08, 5.69], [2.58, 3.64, 7.54], [10.05, 6.52, 2.42], [7.63, 5.78, 4.28], [8.81, 2.37, 10.16], [1.91, 10.56, 0.3], [0.97, 4.29, 2.44], [0.1, 9.26, 10.26], [0.31, 8.81, 1.4], [6.94, 1.17, 6.03], [2.56, 10.21, 2.8], [8.95, 2.44, 5.16], [9.74, 9.09, 3.41], [9.76, 4.41, 0.1]], "Ta": [[9.55, 8.26, 1.7], [2.27, 3.48, 9.38], [2.36, 8.02, 7.32], [5.01, 8.77, 4.95], [5.32, 2.02, 9.21], [0.2, 7.16, 10.33], [8.82, 4.24, 4.31], [6.35, 2.93, 1.61], [8.1, 2.61, 7.0], [2.28, 8.84, 1.05], [10.28, 1.71, 9.02], [4.68, 1.07, 5.61], [2.61, 3.47, 1.84], [1.6, 0.21, 3.62], [10.24, 9.34, 5.21], [8.04, 4.07, 10.73], [7.01, 6.2, 6.07], [6.06, 8.19, 0.52], [11.32, 10.75, 0.57], [3.56, 6.09, 10.23], [0.15, 9.72, 8.38], [10.74, 4.96, 1.66], [3.92, 6.36, 2.58], [8.62, 7.41, 9.31]]}}, "density": {"method": "The volume that VASP's r²SCAN+rVV10 gave after the learned potential's quench.", "known_error": "It was 4% from the measured density (root mean square) in 45 oxide glasses and dense films.", "g_per_cm3": 7.64}, "thermal_conductivity": {"method": "Calculated by the harmonic theory of Allen and Feldman, in r²SCAN+rVV10 without spin, by our plane-wave PAW DFT code. That relaxed the cell's atoms again at its volume, to 0.003 eV/Å, and found its force constants by perturbation theory, at 500 eV and Γ. They were interpolated to 4×4×4 wavevectors, with the long-ranged forces of the Born charges. A mode's diffusivity sums its couplings to the others by the heat flux, and we gave that sum's delta function a Gaussian's standard deviation of 1.1 meV, which is four spacings of the lower half of the modes. The modes have Bose–Einstein statistics, and the structure is frozen at every temperature. Anharmonicity, the long free paths of sound waves, any electrons' heat and a film's interfaces are left out.", "known_error": "It usually reads low, and it failed its check on films. For about 55 bulk oxide glasses at room temperature, it gave a median 0.8 of the measured value, and 0.65 to 1.1 for eight in ten. About a quarter of those were measured as diffusivities, which we multiplied by our own heat capacities. For 19 oxide and nitride films the median was 0.8 too, but that range was 0.5 to 1.6, and it predicted the changes between one laboratory's films no better than assuming none. In–Zn and In–Ga–Zn oxides read 0.45 to 0.75, and no oxide of Hf or Zr could be checked. Other temperatures are nearly unchecked, and the cold values can be much lower still, as Si₃N₄'s was at 100 K.", "at_300_k_w_per_m_k": 0.624, "along_x_y_and_z_at_300_k_w_per_m_k": [0.649, 0.574, 0.648], "by_temperature_w_per_m_k": {"100 K": 0.338, "150 K": 0.448, "200 K": 0.526, "250 K": 0.582, "300 K": 0.624, "400 K": 0.677, "500 K": 0.708, "600 K": 0.727}}, "dielectric_response": {"method": "Perturbation theory in r²SCAN+rVV10 by our DFT code, on a shifted 2×2×2 mesh, with the ions' part from the harmonic modes at Γ. One soft mode can dominate that part in a cell.", "known_error": "These weren't themselves checked against measurements. In 356 oxide cells both constants were a median 2% above those of a method in VASP, whose static constant erred by about 25% against measured oxides. That one was 1.6 to 1.8 times too high for five of nine films with much La or Zr, and only 0.4 to 0.6 of the four highest measured constants, those of Nb₂O₅, SrTa₂O₆, LaLuO₃ and a bismuth borate.", "electronic_dielectric_constant": 4.37, "static_dielectric_constant": 22.9, "mean_born_charges_e": {"Bi": 4.34, "O": -2.55, "Ta": 6.26}}, "run_times": ["r²SCAN+rVV10 relaxation, perturbation theory with a field and Allen–Feldman sums in our DFT code (99 atoms): 629 s on 16 vCPUs (AMD EPYC)."]}